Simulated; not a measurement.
{"formula": "Cu2MgSnSe4", "space_group": "P-42m", "property": "Mössbauer parameters", "of": {"nucleus": "119Sn"}, "method": {"name": "r²SCAN", "program": "dft", "known_error": "In our tests its isomer shifts missed 27 measured ones by 0.12 mm/s on average, and its splittings were typically a quarter off, and too large for tin(II)."}, "notes": ["The parameters are for atoms at rest. Velocities are for the γ ray of 23.87 keV. The splitting has the sign of eQVzz, for the excited level's tabulated quadrupole moment Q of −132 mb (Stone, IAEA, INDC(NDS)-0833, 2021).", "The isomer shift is against CaSnO₃ or SnO₂, from the density at the nucleus by a straight line that is fitted to the measured shifts of 27 sites. How well it ranks similar crystals hasn't been tested.", "Spin–orbit coupling is left out, which can move the gradients at and beside Sn. In our tests it moved some heavy elements' by next to nothing, and Bi's in Bi₂Se₃ by over half.", "The remaining notes are on the crystal's structure and ground state.", "r²SCAN puts Cu's and Ag's filled d levels too high, so such a compound's gap is typically 0.6 to 1.1 eV too narrow, and can close."], "structure": {"cell": {"a": 5.795, "c": 5.714}, "sites": [["Cu", "2e", 0.5, 0, 0], ["Mg", "1b", 0.5, 0.5, 0.5], ["Sn", "1c", 0, 0, 0.5], ["Se", "4n", 0.2518, 0.2518, 0.2259]], "relaxed_in": "r²SCAN", "starting_structure": "a calculated one from the Open Quantum Materials Database"}, "values": {"sites": {"Sn": {"isomer_shift_mm_per_s": 1.92, "quadrupole_splitting_mm_per_s": -0.02, "Vzz_1e21_V_per_m2": 0.26, "asymmetry": 0, "Vzz_axis": "along c"}}}, "ground_state": {"method": "r²SCAN", "program": "dft", "energy_above_hull_meV_per_atom": 25, "magnetic_order": "none"}, "notes_on_the_results": {"notes": ["By Löwdin's projections, Sn's valence shell holds 1.35 s and 2.00 p electrons, of which the p orbital along the axis of Vzz holds 0.65 electrons, and the two across it 0.68 each on average. These counts move charge from anions to cations, so they compare only between sites with like neighbours, and to about 0.03 electron. In our tests an imbalance of under 0.2 electron followed the gradient poorly. In a few test crystals an s electron was worth about +3.6 mm/s of shift, and a p electron −0.4."]}, "run_times": {"this_property": ["r²SCAN single point with electric field gradients (8 atoms, 1,960 k-points): 23 s on 16 vCPUs (AMD EPYC).", "r²SCAN single point with electric field gradients (8 atoms, 972 k-points): 35 s on 4 vCPUs (AMD EPYC).", "r²SCAN single point (8 atoms, 432 k-points): 29 s on 4 vCPUs (AMD EPYC).", "Together these used 10 vCPU-minutes."]}}